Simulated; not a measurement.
{"material": "amorphous Al₂Hf₂O₇ on monolayer MoTe₂", "family": "amorphous insulators on monolayer channels", "design": {"channel": "MoTe2", "host": "Al", "guest": "Hf", "share": 0.5, "nitrogen": 0}, "what": "one periodic stack of amorphous Al₂Hf₂O₇ and monolayer MoTe₂, with two interfaces", "formula": "Al28Hf28Mo12H8O102Te24", "method": "A stack is periodic, with one perfect trigonal prismatic sheet of 12 formula units between the two faces of a film of the insulator. The film was melted and quenched alone by the learned potential PET-MAD, with every mass set to 25 u, and four hydrogens on each face, which extra anions balance (two H₂O in an oxide). Restraints kept it within 21 Å, the anions apart, and each hydrogen on an anion near its face. That potential, with D3's dispersion, laid the sheet on the film and set the stack's height. Then r²SCAN+rVV10 relaxed its atoms for up to about eight steps at Γ, and r²SCAN at one other k-point lined up the sheet and the film's middle by the potentials at their atoms. The insulator's edges are medians over 6 cells of the glass alone, which PET-MAD quenched and r²SCAN relaxed. They are from PBE0 with 1/ε∞ of exact exchange, in one snapshot of PET-MAD's zero-point and 300 K vibrations. The sheet is cut from the 2H crystal, as r²SCAN+rVV10 relaxes that. Its edges are the free sheet's in HSE06, each moved as spin–orbit coupling moves r²SCAN's. The code is our DFT code, but for the crystal, the spin–orbit shifts and the glass's ε∞, which are VASP's.", "check_against_measurements": {"summary": "This method failed its check, against 20 barriers for holes by photoemission on MoS₂ and WS₂ of one or more layers. A change of insulator was 1.31 eV off (root mean square), where 0.5 was allowed and predicting no change gives 1.28. The values were 1.0 eV off, and the worst, one each of TiO₂ and ZnO, 2.5 eV. Three changes of channel on silica were 0.95 eV off, against 0.57. Six conduction edges by internal photoemission were from 0.4 eV too low to 1.4 eV too high. These figures are from before hydrogen was tethered to the anions in the melt. The channel's gap, which the barrier for electrons subtracts, is unchecked, as are the density, the permittivity and the bonds.", "properties": {}}, "caveats": ["The barriers rest on the dipoles of the film's faces, which the potential and the assumed amount of hydrogen set, and the standard errors leave that out. The potential feels no long-range field, and nothing keeps a film unpolarised. So a stack's barriers are for the film's middle, between faces whose own can differ by 2 eV. An insulator that is grown on a sheet may meet it quite differently, and its screening of the sheet's gap isn't included.", "A stack has a gap if r²SCAN gives it over 0.3 eV at its one k-point. The others are averaged in, and the mean is unsound if they are the majority.", "By our own rule, a cell is partly crystallised if its cations' strongest Bragg peak is over half a perfect crystal's. Glassy ones have 0.15 to 0.4 of it, and some lie between.", "The hybrid's gaps of these glasses can miss those of real films by about 2 eV either way. Silica's is 9.9 eV against a measured 8.9 (Afanas'ev and Stesmans, 2000).", "The quick quench leaves defects in some films, such as molecules of water, or silicon with under four anions."], "this_stack": {"electron_barrier_ev": 2.108, "hole_barrier_ev": 3.162, "r2scan_gap_at_one_k_point_ev": 1.52}, "mean_of_all_stacks": {"electron_barrier_ev": 1.76, "hole_barrier_ev": 3.509, "percent_with_a_gap": 100.0}, "partly_crystallised": false, "strongest_bragg_peak_of_the_cations": 0.179, "closest_pair_across_without_hydrogen": {"atoms": "Te–O", "angstrom": 3.35}, "hydrogens_on_no_anion": 0, "oxygens_with_two_or_more_hydrogens": 0, "quench_ps": 14.7, "structure_from_learned_potential": {"lattice_angstrom": [[12.271, 0.0, 0.0], [-6.135, 10.627, 0.0], [0.0, 0.0, 25.243]], "sites_fractional": [["Mo", 0.1484, 0.6436, 0.0678], ["Te", 0.8138, 0.3079, 0.9963], ["Te", 0.8129, 0.3106, 0.1388], ["Mo", 0.3148, 0.9772, 0.0681], ["Te", 0.9819, 0.6441, 0.9967], ["Te", 0.9775, 0.6399, 0.1371], ["Mo", 0.146, 0.1428, 0.0689], ["Te", 0.8142, 0.8094, 0.9993], ["Te", 0.8137, 0.8089, 0.1395], ["Mo", 0.3138, 0.4769, 0.0688], ["Te", 0.9803, 0.1432, 0.9971], ["Te", 0.9803, 0.144, 0.1403], ["Mo", 0.4813, 0.8105, 0.0682], ["Te", 0.1471, 0.476, 0.9973], ["Te", 0.1469, 0.4771, 0.1394], ["Mo", 0.4807, 0.3087, 0.0678], ["Te", 0.1478, 0.9777, 0.9971], ["Te", 0.1471, 0.9757, 0.1397], ["Mo", 0.6456, 0.6418, 0.0683], ["Te", 0.3131, 0.3091, 0.998], ["Te", 0.3144, 0.3096, 0.1395], ["Mo", 0.8142, 0.9778, 0.0691], ["Te", 0.4793, 0.6427, 0.9967], ["Te", 0.4808, 0.6438, 0.1395], ["Mo", 0.6468, 0.1431, 0.0681], ["Te", 0.315, 0.8103, 0.9967], ["Te", 0.3148, 0.8105, 0.1391], ["Mo", 0.8117, 0.4748, 0.0665], ["Te", 0.4809, 0.1423, 0.9963], ["Te", 0.481, 0.1434, 0.1397], ["Mo", 0.9817, 0.8104, 0.0681], ["Te", 0.6454, 0.4758, 0.996], ["Te", 0.6463, 0.4752, 0.1383], ["Mo", 0.9802, 0.3099, 0.0683], ["Te", 0.6479, 0.9767, 0.997], ["Te", 0.6472, 0.9773, 0.1396], ["O", 0.0178, 0.5106, 0.7082], ["O", 0.5003, 0.48, 0.7995], ["Al", 0.5346, 0.5737, 0.6777], ["O", 0.2537, 0.598, 0.865], ["O", 0.08, 0.6644, 0.4519], ["Hf", 0.0776, 0.8246, 0.4783], ["O", 0.1087, 0.6674, 0.8144], ["Al", 0.0251, 0.4473, 0.3616], ["O", 0.1646, 0.9781, 0.524], ["O", 0.1708, 0.2114, 0.5281], ["O", 0.4503, 0.6449, 0.5167], ["O", 0.6473, 0.9634, 0.5635], ["O", 0.5798, 0.301, 0.6371], ["Al", 0.3176, 0.3536, 0.5357], ["Al", 0.5814, 0.6428, 0.7933], ["Hf", 0.9532, 0.8808, 0.3578], ["Hf", 0.903, 0.5719, 0.4149], ["O", 0.1945, 0.3218, 0.7457], ["Hf", 0.0641, 0.7699, 0.7734], ["O", 0.535, 0.6718, 0.7319], ["O", 0.4121, 0.8157, 0.7747], ["Hf", 0.8289, 0.9582, 0.4492], ["O", 0.8083, 0.1145, 0.4552], ["O", 0.2674, 0.8822, 0.3378], ["O", 0.2921, 0.5839, 0.7566], ["O", 0.6189, 0.2482, 0.4337], ["Al", 0.4947, 0.5733, 0.4699], ["O", 0.7138, 0.4486, 0.5591], ["O", 0.897, 0.1722, 0.5691], ["Al", 0.7699, 0.4691, 0.3145], ["O", 0.8101, 0.143, 0.2993], ["O", 0.1574, 0.5887, 0.5567], ["Hf", 0.5165, 0.8408, 0.5055], ["O", 0.4345, 0.0574, 0.6659], ["O", 0.2494, 0.2036, 0.8148], ["Hf", 0.3582, 0.6377, 0.3801], ["Al", 0.7409, 0.4164, 0.6258], ["O", 0.9786, 0.4641, 0.8905], ["O", 0.9815, 0.7142, 0.5425], ["O", 0.7127, 0.9414, 0.7943], ["O", 0.3155, 0.463, 0.3304], ["O", 0.7687, 0.5183, 0.2518], ["O", 0.9801, 0.9288, 0.283], ["O", 0.4195, 0.4186, 0.6867], ["O", 0.4184, 0.7979, 0.3435], ["Hf", 0.0105, 0.0234, 0.6768], ["Al", 0.475, 0.9706, 0.8043], ["O", 0.9277, 0.0418, 0.374], ["O", 0.1073, 0.7277, 0.2457], ["Al", 0.67, 0.3309, 0.5023], ["Al", 0.3024, 0.0356, 0.3205], ["O", 0.4784, 0.3539, 0.377], ["Hf", 0.5712, 0.1973, 0.7062], ["O", 0.8711, 0.3865, 0.61], ["O", 0.2651, 0.0792, 0.2609], ["O", 0.903, 0.0096, 0.7409], ["O", 0.2323, 0.5819, 0.6578], ["O", 0.5324, 0.9435, 0.8635], ["O", 0.2693, 0.9163, 0.4497], ["O", 0.2199, 0.3752, 0.8807], ["Al", 0.9427, 0.1519, 0.3264], ["O", 0.1677, 0.0355, 0.3522], ["O", 0.0801, 0.1487, 0.6157], ["Hf", 0.785, 0.6173, 0.5209], ["O", 0.5142, 0.2273, 0.528], ["Hf", 0.1403, 0.4417, 0.7196], ["Hf", 0.1113, 0.5207, 0.4806], ["O", 0.7431, 0.3657, 0.7044], ["Hf", 0.6465, 0.1225, 0.3147], ["Al", 0.3636, 0.3071, 0.4241], ["O", 0.17, 0.5843, 0.3434], ["O", 0.5078, 0.0032, 0.4763], ["O", 0.7389, 0.2355, 0.5092], ["O", 0.0033, 0.7445, 0.3604], ["Al", 0.8041, 0.0016, 0.5769], ["Al", 0.7948, 0.6966, 0.7273], ["Hf", 0.5139, 0.9594, 0.6225], ["Hf", 0.336, 0.6073, 0.5849], ["O", 0.3831, 0.4136, 0.4722], ["Hf", 0.4087, 0.7269, 0.7017], ["O", 0.7821, 0.4727, 0.4689], ["O", 0.9808, 0.1037, 0.8441], ["O", 0.7537, 0.8783, 0.8803], ["Hf", 0.8644, 0.2335, 0.6432], ["O", 0.1692, 0.0931, 0.7139], ["Hf", 0.3593, 0.0531, 0.5119], ["Al", 0.5495, 0.2638, 0.3763], ["Hf", 0.8821, 0.9365, 0.8118], ["O", 0.778, 0.7973, 0.3848], ["O", 0.7884, 0.716, 0.5826], ["Al", 0.6592, 0.1282, 0.4511], ["Hf", 0.3785, 0.3443, 0.7551], ["O", 0.3488, 0.8301, 0.6628], ["O", 0.3172, 0.1389, 0.5886], ["Hf", 0.7322, 0.0259, 0.7234], ["Al", 0.1689, 0.0924, 0.418], ["O", 0.0299, 0.9528, 0.4364], ["O", 0.892, 0.7141, 0.4529], ["O", 0.2089, 0.2491, 0.397], ["O", 0.4663, 0.6429, 0.6384], ["Al", 0.6181, 0.873, 0.8507], ["O", 0.9657, 0.4366, 0.4253], ["O", 0.3507, 0.9984, 0.813], ["O", 0.2344, 0.519, 0.4341], ["O", 0.0877, 0.944, 0.6205], ["O", 0.0718, 0.4031, 0.7997], ["O", 0.751, 0.7356, 0.7882], ["Al", 0.0877, 0.2794, 0.5741], ["O", 0.889, 0.6306, 0.7529], ["Al", 0.1793, 0.315, 0.3419], ["O", 0.5775, 0.8906, 0.6819], ["O", 0.4211, 0.7943, 0.5733], ["Al", 0.8758, 0.2291, 0.5073], ["Hf", 0.2548, 0.9248, 0.6449], ["O", 0.8722, 0.9629, 0.5241], ["O", 0.3623, 0.957, 0.5746], ["Hf", 0.1195, 0.2638, 0.8206], ["O", 0.6822, 0.5918, 0.6856], ["Al", 0.1572, 0.0863, 0.5723], ["O", 0.6688, 0.3029, 0.3247], ["O", 0.7413, 0.5499, 0.3675], ["O", 0.3892, 0.7671, 0.4413], ["O", 0.8733, 0.2083, 0.7189], ["Hf", 0.252, 0.0593, 0.7766], ["O", 0.4518, 0.4009, 0.5713], ["O", 0.8322, 0.0219, 0.6469], ["O", 0.5274, 0.0068, 0.2632], ["O", 0.878, 0.5708, 0.6475], ["O", 0.0357, 0.3153, 0.3481], ["O", 0.0317, 0.3466, 0.5125], ["O", 0.6529, 0.8477, 0.4617], ["O", 0.5143, 0.7069, 0.8383], ["Al", 0.8749, 0.5076, 0.7136], ["Hf", 0.9468, 0.7545, 0.6189], ["O", 0.1945, 0.8909, 0.7254], ["O", 0.5102, 0.6129, 0.3989], ["Al", 0.0901, 0.5288, 0.8414], ["Al", 0.4691, 0.2758, 0.5884], ["Al", 0.1255, 0.0657, 0.2827], ["O", 0.6717, 0.1277, 0.6531], ["O", 0.2409, 0.4233, 0.567], ["O", 0.6483, 0.6005, 0.469], ["O", 0.9276, 0.506, 0.3346], ["O", 0.4473, 0.1067, 0.3534], ["Hf", 0.4093, 0.9169, 0.3989], ["Hf", 0.0551, 0.5517, 0.6252], ["Al", 0.3649, 0.6805, 0.8137], ["O", 0.6107, 0.044, 0.3855], ["O", 0.0439, 0.9062, 0.8064], ["Al", 0.6744, 0.6373, 0.399], ["O", 0.9182, 0.8223, 0.6912], ["O", 0.3165, 0.1567, 0.4503], ["O", 0.5968, 0.0783, 0.7577], ["O", 0.097, 0.1913, 0.2939], ["O", 0.0581, 0.3566, 0.639], ["O", 0.1086, 0.737, 0.6341], ["Hf", 0.126, 0.7157, 0.3209], ["O", 0.4298, 0.2097, 0.7473], ["H", 0.8462, 0.577, 0.2348], ["H", 0.1143, 0.7997, 0.2275], ["H", 0.391, 0.4562, 0.3333], ["H", 0.4761, 0.9179, 0.2709], ["H", 0.2619, 0.5257, 0.8783], ["H", 0.2789, 0.3563, 0.8973], ["H", 0.7632, 0.8469, 0.9141], ["H", 0.9403, 0.5123, 0.9024]]}, "structure_after_r2scan": {"lattice_angstrom": [[12.271, 0.0, 0.0], [-6.135, 10.627, 0.0], [0.0, 0.0, 25.243]], "sites_fractional": [["Mo", 0.0898, 0.5701, 0.07], ["Te", 0.7546, 0.2367, 0.9991], ["Te", 0.7523, 0.2359, 0.1424], ["Mo", 0.2559, 0.9044, 0.0699], ["Te", 0.9205, 0.5701, 0.0003], ["Te", 0.9217, 0.5688, 0.1399], ["Mo", 0.0871, 0.0711, 0.0706], ["Te", 0.7539, 0.736, 0.0007], ["Te", 0.7541, 0.7361, 0.142], ["Mo", 0.2532, 0.4039, 0.0705], ["Te", 0.9211, 0.0722, 0.9997], ["Te", 0.9212, 0.0712, 0.1425], ["Mo", 0.4231, 0.7372, 0.0698], ["Te", 0.0869, 0.4031, 0.9988], ["Te", 0.0883, 0.4048, 0.1425], ["Mo", 0.421, 0.2358, 0.0703], ["Te", 0.0879, 0.9046, 0.999], ["Te", 0.089, 0.9052, 0.1404], ["Mo", 0.5865, 0.5676, 0.0708], ["Te", 0.254, 0.2368, 0.9995], ["Te", 0.2547, 0.2377, 0.1416], ["Mo", 0.7549, 0.9045, 0.071], ["Te", 0.4211, 0.5691, 0.9991], ["Te", 0.421, 0.5702, 0.1416], ["Mo", 0.5875, 0.0691, 0.0702], ["Te", 0.2558, 0.7375, 0.9984], ["Te", 0.2574, 0.7377, 0.1408], ["Mo", 0.7517, 0.4017, 0.0706], ["Te", 0.422, 0.0701, 0.9982], ["Te", 0.4215, 0.0697, 0.1417], ["Mo", 0.9218, 0.7378, 0.0706], ["Te", 0.5866, 0.4021, 0.9988], ["Te", 0.5858, 0.4012, 0.1424], ["Mo", 0.9213, 0.2384, 0.0713], ["Te", 0.5895, 0.9037, 0.9989], ["Te", 0.5878, 0.903, 0.1419], ["O", 0.0293, 0.5224, 0.7068], ["O", 0.5139, 0.4974, 0.7985], ["Al", 0.5513, 0.5966, 0.6782], ["O", 0.261, 0.6209, 0.863], ["O", 0.0924, 0.6776, 0.4545], ["Hf", 0.0919, 0.8392, 0.4792], ["O", 0.127, 0.692, 0.8021], ["Al", 0.0389, 0.4632, 0.3605], ["O", 0.1845, 0.9929, 0.5257], ["O", 0.1885, 0.2254, 0.5295], ["O", 0.4623, 0.661, 0.5157], ["O", 0.6612, 0.98, 0.5613], ["O", 0.5939, 0.3132, 0.637], ["Al", 0.3323, 0.3696, 0.535], ["Al", 0.5929, 0.6604, 0.794], ["Hf", 0.9679, 0.8964, 0.3576], ["Hf", 0.9162, 0.5862, 0.416], ["O", 0.2141, 0.3454, 0.7458], ["Hf", 0.075, 0.7923, 0.763], ["O", 0.5489, 0.6917, 0.7326], ["O", 0.4269, 0.8368, 0.7742], ["Hf", 0.84, 0.9726, 0.4474], ["O", 0.8203, 0.1307, 0.4539], ["O", 0.2786, 0.891, 0.3339], ["O", 0.3076, 0.6048, 0.7562], ["O", 0.6249, 0.2606, 0.4345], ["Al", 0.5078, 0.5903, 0.469], ["O", 0.7274, 0.4635, 0.5596], ["O", 0.9103, 0.1855, 0.5673], ["Al", 0.7805, 0.4857, 0.3152], ["O", 0.8259, 0.1591, 0.2997], ["O", 0.1695, 0.6042, 0.5562], ["Hf", 0.5267, 0.8554, 0.504], ["O", 0.4541, 0.0731, 0.6644], ["O", 0.2667, 0.2267, 0.8154], ["Hf", 0.3712, 0.6524, 0.3783], ["Al", 0.7544, 0.4278, 0.6258], ["O", 0.982, 0.4909, 0.8802], ["O", 0.9939, 0.7269, 0.5444], ["O", 0.7281, 0.9621, 0.7969], ["O", 0.3298, 0.4784, 0.3291], ["O", 0.7681, 0.5342, 0.2538], ["O", 0.9915, 0.9415, 0.2829], ["O", 0.4395, 0.4397, 0.6859], ["O", 0.4376, 0.8142, 0.3421], ["Hf", 0.0231, 0.0388, 0.6775], ["Al", 0.49, 0.9901, 0.8051], ["O", 0.9442, 0.0585, 0.374], ["O", 0.0867, 0.7334, 0.2461], ["Al", 0.6794, 0.3448, 0.5032], ["Al", 0.3144, 0.0451, 0.3169], ["O", 0.4913, 0.3686, 0.3761], ["Hf", 0.584, 0.2117, 0.707], ["O", 0.8833, 0.398, 0.6099], ["O", 0.2733, 0.0857, 0.2579], ["O", 0.9, 0.0026, 0.7383], ["O", 0.2449, 0.6004, 0.6571], ["O", 0.5454, 0.9608, 0.864], ["O", 0.2812, 0.9295, 0.4466], ["O", 0.2331, 0.3992, 0.8808], ["Al", 0.959, 0.1679, 0.3259], ["O", 0.1816, 0.0479, 0.3503], ["O", 0.0936, 0.1666, 0.6166], ["Hf", 0.7986, 0.6329, 0.5217], ["O", 0.5227, 0.2382, 0.5297], ["Hf", 0.1571, 0.4615, 0.7192], ["Hf", 0.1267, 0.5352, 0.4803], ["O", 0.7551, 0.3778, 0.7048], ["Hf", 0.6637, 0.1413, 0.3131], ["Al", 0.3773, 0.3229, 0.4234], ["O", 0.1831, 0.6015, 0.3426], ["O", 0.52, 0.0181, 0.4739], ["O", 0.7509, 0.2508, 0.5083], ["O", 0.019, 0.761, 0.3627], ["Al", 0.8173, 0.015, 0.5749], ["Al", 0.8087, 0.7088, 0.7305], ["Hf", 0.5314, 0.9773, 0.6218], ["Hf", 0.3486, 0.6251, 0.5851], ["O", 0.3994, 0.4296, 0.472], ["Hf", 0.4219, 0.7473, 0.7017], ["O", 0.7925, 0.4864, 0.469], ["O", 0.9969, 0.1225, 0.8388], ["O", 0.7687, 0.8936, 0.8824], ["Hf", 0.8808, 0.2444, 0.6425], ["O", 0.1746, 0.116, 0.7175], ["Hf", 0.3764, 0.0645, 0.5076], ["Al", 0.5594, 0.2758, 0.3756], ["Hf", 0.8941, 0.9506, 0.8124], ["O", 0.7937, 0.8142, 0.3865], ["O", 0.8026, 0.7346, 0.5827], ["Al", 0.6722, 0.1445, 0.4498], ["Hf", 0.3938, 0.3625, 0.7537], ["O", 0.3635, 0.8486, 0.6605], ["O", 0.3231, 0.1439, 0.6004], ["Hf", 0.745, 0.0396, 0.7242], ["Al", 0.1848, 0.1061, 0.4158], ["O", 0.0479, 0.9676, 0.4359], ["O", 0.9065, 0.729, 0.4545], ["O", 0.2231, 0.2631, 0.3957], ["O", 0.4786, 0.6606, 0.6385], ["Al", 0.6331, 0.8914, 0.8531], ["O", 0.9809, 0.4526, 0.4247], ["O", 0.3682, 0.0222, 0.8133], ["O", 0.2507, 0.5354, 0.4338], ["O", 0.0916, 0.9576, 0.6202], ["O", 0.0878, 0.4244, 0.7976], ["O", 0.7625, 0.7493, 0.7901], ["Al", 0.1034, 0.2964, 0.5742], ["O", 0.8957, 0.6368, 0.7553], ["Al", 0.1944, 0.3301, 0.3404], ["O", 0.5923, 0.9069, 0.6813], ["O", 0.4354, 0.8103, 0.5725], ["Al", 0.8882, 0.2444, 0.5065], ["Hf", 0.2726, 0.948, 0.642], ["O", 0.8855, 0.9768, 0.5219], ["O", 0.3834, 0.977, 0.5718], ["Hf", 0.1372, 0.2865, 0.8203], ["O", 0.7013, 0.6196, 0.6839], ["Al", 0.1711, 0.1011, 0.5744], ["O", 0.6826, 0.3191, 0.3259], ["O", 0.7565, 0.5682, 0.3687], ["O", 0.3997, 0.7826, 0.4394], ["O", 0.8938, 0.2181, 0.7181], ["Hf", 0.2647, 0.0783, 0.7787], ["O", 0.4599, 0.4057, 0.5724], ["O", 0.8456, 0.0359, 0.6448], ["O", 0.5404, 0.0187, 0.2653], ["O", 0.8903, 0.5828, 0.6482], ["O", 0.0518, 0.332, 0.3476], ["O", 0.0452, 0.3607, 0.5116], ["O", 0.6637, 0.8646, 0.4602], ["O", 0.527, 0.726, 0.8386], ["Al", 0.8869, 0.5187, 0.7151], ["Hf", 0.9571, 0.7669, 0.6206], ["O", 0.2179, 0.9255, 0.7217], ["O", 0.5246, 0.6297, 0.3985], ["Al", 0.1014, 0.5555, 0.8349], ["Al", 0.4745, 0.2807, 0.5918], ["Al", 0.1374, 0.078, 0.2805], ["O", 0.6894, 0.1434, 0.654], ["O", 0.2559, 0.4413, 0.5646], ["O", 0.6622, 0.6187, 0.4696], ["O", 0.9399, 0.5222, 0.3346], ["O", 0.4568, 0.1193, 0.352], ["Hf", 0.4232, 0.9315, 0.395], ["Hf", 0.0666, 0.5671, 0.6248], ["Al", 0.3783, 0.702, 0.8139], ["O", 0.6252, 0.0628, 0.3836], ["O", 0.0599, 0.9221, 0.8042], ["Al", 0.6888, 0.6543, 0.3996], ["O", 0.9481, 0.8309, 0.698], ["O", 0.3311, 0.1719, 0.4493], ["O", 0.6118, 0.0952, 0.7581], ["O", 0.1112, 0.2048, 0.2934], ["O", 0.0734, 0.3739, 0.6372], ["O", 0.122, 0.7547, 0.6355], ["Hf", 0.1304, 0.7267, 0.3183], ["O", 0.4414, 0.2253, 0.7451], ["H", 0.8429, 0.5964, 0.2362], ["H", 0.0875, 0.8023, 0.2267], ["H", 0.4062, 0.4729, 0.3296], ["H", 0.4966, 0.929, 0.2722], ["H", 0.2665, 0.5484, 0.878], ["H", 0.2899, 0.3812, 0.9003], ["H", 0.7666, 0.8429, 0.9121], ["H", 0.9485, 0.539, 0.896]]}, "definitions": "The barrier for holes is the channel's valence edge less the insulator's, and that for electrons is the insulator's conduction edge less the channel's. By our own rule, the glass's valence edge passes over one filled level for every 20 anions, which in oxides usually puts it 0.2 to 0.7 eV under the highest, and with nitrogen can put it further. Its conduction edge passes over up to as many empty levels that are spread over fewer than ten atoms.", "run_times": ["r²SCAN and HSE06 on the channel in our DFT code, 2 runs (3 to 12 atoms): 17 to 235 s each on 16 vCPUs (AMD EPYC, Intel Xeon).", "melt, quench and vibrations of the glass with PET-MAD, 6 runs (110 atoms): 1,183 to 3,055 s each on 4 vCPUs (AMD EPYC, Intel Xeon).", "r²SCAN relaxation of the glass in our DFT code, 6 runs (110 atoms): 103 to 421 s each on 16 vCPUs (AMD EPYC, Intel Xeon).", "levels of the glass in our DFT code, once with HSE06 and twice with dielectric-dependent PBE0, 6 runs (110 atoms): 289 to 497 s each on 16 vCPUs (AMD EPYC).", "melt and quench of the film with PET-MAD, 16 runs (166 atoms): 999 to 2,696 s each on 4 vCPUs (AMD EPYC, Intel Xeon).", "relaxation of the sheet on the film with PET-MAD and D3, 16 runs (202 atoms): 389 to 1,817 s each on 4 vCPUs (AMD EPYC, Intel Xeon).", "r²SCAN+rVV10 relaxation of the stack in our DFT code, 16 runs (202 atoms): 135 to 577 s each on 16 vCPUs (AMD EPYC, Intel Xeon)."]}